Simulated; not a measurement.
{"formula": "SrFe3(PO4)3", "space_group": "Imma", "property": "band gap", "method": {"name": "HSE06, without phonons or spin–orbit coupling", "program": "dft", "known_error": "In our tests on 44 magnetic insulators of 3d metals, HSE06 missed the measured gap, mostly an edge of absorption, by 0.7 eV on average, and was usually too wide."}, "notes": ["Whether the gap is direct is judged in the zone of the magnetic cell, which is twice as large as the crystal's primitive cell and folds its bands.", "The remaining notes are on the crystal's structure and ground state.", "r²SCAN+U can choose the wrong magnetic order, or give one to a crystal that really has none."], "structure": {"cell": {"a": 10.484, "b": 13.47, "c": 6.542}, "sites": [["Sr", "4e", 0, 0.25, 0.4002], ["Fe", "4a", 0, 0, 0], ["Fe", "8g", 0.25, 0.6321, 0.25], ["P", "4e", 0, 0.25, 0.9052], ["P", "8g", 0.25, 0.0733, 0.25], ["O", "8h", 0, 0.1574, 0.0417], ["O", "8i", 0.1164, 0.25, 0.76], ["O", "16j", 0.1386, 0.0012, 0.796], ["O", "16j", 0.2103, 0.1363, 0.4329]], "relaxed_in": "r²SCAN+U (U = 2.5 eV on Fe)", "starting_structure": "a measured one from the Crystallography Open Database"}, "values": {"band_gap_eV": 1.41, "gap_type": "direct", "least_direct_gap_eV": 1.41, "sizes_of_the_largest_moments_within_atomic_spheres_μB": {"Fe": 4.07}}, "ground_state": {"method": "r²SCAN+U", "program": "dft", "energy_above_hull_meV_per_atom": 0, "band_gap_eV": 0.9, "magnetic_order": "antiferromagnetic"}, "run_times": {"this_property": ["HSE06 single point with band energies (76 atoms, 4 k-points, bands at 4 k-points, spin-polarised): 1.8 min on 32 vCPUs (AMD EPYC)."]}}